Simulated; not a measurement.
{"formula": "Y4MgRh3O12", "space_group": "P-1", "property": "relaxed structure and formation energy", "method": {"name": "r²SCAN", "program": "dft", "known_error": "On oxides and halides in our tests, it missed measured formation enthalpies by 0.07 eV per atom and volumes by 1% on average. Its competing phases and elements may have used any of our builds. Put on one zero, their energies agreed within 0.13 meV per atom in nine of ten, but about one magnetic run in fifty ended in another state."}, "notes": ["A learned potential took the relaxation's first steps, and DFT finished it. No distortion of lower symmetry was looked for, except any that an order of spins or orbitals brings, so the crystal may be unstable against one.", "The hull is built from a list of measured and predicted phases of these elements, in the same method. Most of those were relaxed by a learned potential and then loosely by DFT, which in a few left the potential's cell as it was.", "In our tests the cohesive energies of 22 transition metals missed by 0.4 eV per atom on average, and a compound carries its elements' errors in proportion.", "The states at the Fermi level are averaged over about 0.1 eV.", "A label such as Y1 counts that element's sites, in the structure's order.", "Our list of phases has no other structure of this formula, so none was compared.", "Without a U, r²SCAN can turn an insulating oxide or halide with moments into a metal.", "r²SCAN can give a metal moments that are too large, or that the real one lacks, and can choose the wrong order."], "caution": "Some of these results are doubtful; see the notes after them.", "values": {"formation_energy_eV_per_atom": -2.631, "energy_above_hull_meV_per_atom": 10, "cohesive_energy_eV_per_atom": 6.06, "band_gap_eV": 0.0, "states_at_fermi_level_per_eV_per_atom": 0.35, "unenhanced_sommerfeld_coefficient_mJ_per_K2_per_mol_of_atoms": 0.82, "density_g_per_cm3": 6.44, "volume_Å3_per_atom": 11.36, "magnetic_order": "ferromagnetic", "kind_of_order_is_decided_in_this_method": false, "net_moment_μB_per_formula_unit": 1.0, "dimensions_of_bonding": 3, "is_polar": false, "nearest_neighbours_Å": {"Rh–O": 2.01, "Mg–O": 2.03, "Y–O": 2.21}, "neighbours": {"Y1 and Y2": "8 O at 2.21 to 2.80 Å [1 more O at 3.22 to 3.23 Å]", "Mg": "6 O (4 at 2.03 and 2 at 2.06 Å) [MgO₆ octahedron, angles 86 to 94°]", "Rh1, Rh2 and Rh3": "6 O at 2.01 to 2.07 Å [RhO₆ octahedron, angles 86 to 94°]", "O1": "1 Rh at 2.01 Å, 1 Mg at 2.03 Å and 2 Y at 2.21 and 2.26 Å", "O2 and O5": "1 Rh at 2.03 Å, 1 Mg at 2.03 to 2.06 Å and 3 Y at 2.25 to 2.58 Å", "O3": "2 Rh at 2.06 and 2.07 Å (141° apart) and 3 Y (1 at 2.29, 1 at 2.47 and 1 at 2.80 Å)", "O4": "2 Rh at 2.04 Å (141° apart) and 3 Y (1 at 2.30, 1 at 2.50 and 1 at 2.78 Å)", "O6": "2 Rh at 2.03 Å (139° apart) and 2 Y at 2.24 and 2.29 Å"}, "shortest_distances_of_other_pairs_Å": {"Y–Mg": 3.01, "Y–Rh": 3.04, "Y–Y": 3.7, "Mg–Rh": 3.8, "Rh–Rh": 3.8}, "lowest_mixture_of_other_formulas": [{"formula": "YRhO3", "space_group": "Pnma", "share_of_atoms": 0.5, "formation_energy_eV_per_atom": -2.443, "structure_is_from": "the Materials Project"}, {"formula": "Y2Rh2O7", "space_group": "Fd-3m", "share_of_atoms": 0.275, "formation_energy_eV_per_atom": -2.32, "structure_is_by_analogy": true}, {"formula": "Y2O3", "space_group": "Ia-3", "share_of_atoms": 0.125, "formation_energy_eV_per_atom": -3.871, "structure_is_from": "the Materials Project"}, {"formula": "MgO", "space_group": "Fm-3m", "share_of_atoms": 0.1, "formation_energy_eV_per_atom": -2.973, "structure_is_from": "the Materials Project"}], "energy_above_that_mixture_meV_per_atom": 10}, "structure": {"cell": {"a": 5.251, "b": 5.691, "c": 7.605, "alpha": 89.88, "beta": 90.47, "gamma": 90.66}, "sites": [["Y", "2i", 0.0276, 0.4202, 0.7599], ["Y", "2i", 0.4787, 0.9255, 0.7589], ["Mg", "1a", 0, 0, 0], ["Rh", "1b", 0, 0, 0.5], ["Rh", "1e", 0.5, 0.5, 0], ["Rh", "1h", 0.5, 0.5, 0.5], ["O", "2i", 0.1202, 0.9537, 0.2523], ["O", "2i", 0.1854, 0.6914, 0.9473], ["O", "2i", 0.1871, 0.6953, 0.5679], ["O", "2i", 0.3156, 0.1942, 0.5639], ["O", "2i", 0.3182, 0.1922, 0.9441], ["O", "2i", 0.3741, 0.4518, 0.2494]], "relaxed_in": "r²SCAN", "before_relaxation": {"source": "a guess, made by putting other elements into another crystal's structure, and relaxing or resizing it with learned potentials", "space_group": "P-1", "cell": {"a": 5.266, "b": 5.661, "c": 7.632, "alpha": 90.13, "beta": 90.3, "gamma": 90.27}, "sites": [["Y", "2i", 0.0286, 0.4198, 0.7602], ["Y", "2i", 0.4814, 0.9261, 0.7589], ["Mg", "1a", 0, 0, 0], ["Rh", "1b", 0, 0, 0.5], ["Rh", "1e", 0.5, 0.5, 0], ["Rh", "1h", 0.5, 0.5, 0.5], ["O", "2i", 0.1172, 0.9577, 0.2521], ["O", "2i", 0.1857, 0.6908, 0.9477], ["O", "2i", 0.1868, 0.6939, 0.5677], ["O", "2i", 0.3161, 0.1943, 0.5663], ["O", "2i", 0.3177, 0.1921, 0.9455], ["O", "2i", 0.3745, 0.4552, 0.2507]]}}, "notes_on_the_results": {"notes": ["Through its 8 O, Y1 shares faces with 1 Mg and 1 Rh, edges with 4 Y and 4 Rh, and corners with 6 Y, 1 Mg and 1 Rh. Through its 8 O, Y2 shares faces with 2 Rh, edges with 4 Y, 2 Mg and 2 Rh, and corners with 6 Y and 2 Rh. Through its 6 O, Mg shares faces with 2 Y, edges with 4 Y, and corners with 2 Y and 6 Rh. Through its 6 O, Rh1 shares faces with 2 Y, edges with 4 Y, and corners with 2 Y, 2 Mg and 4 Rh (Rh–O–Rh 141°). Through its 6 O, Rh2 shares faces with 2 Y, edges with 4 Y, and corners with 2 Y, 4 Mg and 2 Rh (Rh–O–Rh 139°). Through its 6 O, Rh3 shares faces with 2 Y, edges with 4 Y, and corners with 2 Y and 6 Rh (Rh–O–Rh 139 to 141°).", "The formation energy is relative to hcp Y (ferromagnetic in r²SCAN, unlike the real metal; the moments lower that metal by about 40 meV per Y atom), hcp Mg, fcc Rh and O₂ molecules.", "The relaxed crystal is itself among the listed phases, one built by analogy with a form of La₄MgCr₃O₁₂.", "The magnetic order is undecided, since the lowest states are too close to rank with confidence.", "Its Fermi level lies about 0.2 eV below a gap of about 0.9 eV, with 1 hole between them for every 20 atoms."]}, "run_times": {"relaxation_and_ground_state": ["The learned potential PET-MAD, first guess at the structure, which DFT may not use (20 atoms): 16 s on 4 vCPUs (Intel Xeon).", "r²SCAN single point, 26 runs: from 6 s (20 atoms, 80 k-points, light settings) to 4.6 min (40 atoms, 200 k-points, spin-polarised) on 16 vCPUs, summing to 23 min.", "r²SCAN relaxation, 2 runs (spin-polarised): 43 s (20 atoms, 180 k-points, 6 steps) and 3.1 min (40 atoms, 200 k-points, 4 steps) on 16 vCPUs (AMD EPYC).", "r²SCAN single point, 3 runs (40 atoms, spin-polarised, light settings): from 55 s to 96 s (both of those: 40 k-points) on 16 vCPUs (AMD EPYC), summing to 3.5 min.", "r²SCAN single point with band energies, 3 runs (20 atoms, 400 k-points, spin-polarised): from 56 s (bands at 15 k-points) to 85 s (bands at 466 k-points) on 16 vCPUs (AMD EPYC), summing to 3.4 min.", "Together these used 9.0 vCPU-hours."]}}